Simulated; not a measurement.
{"formula": "ZrCoGa", "space_group": "P-62m", "property": "electric field gradients and quadrupole couplings", "method": {"name": "r²SCAN", "program": "dft", "known_error": "In our tests on 74 crystals, none a known magnet or with a U, 83 quadrupole couplings lay typically 10% from the measured ones, but small ones can be far off, and in four salts with nearly degenerate d orbitals Fe's Mössbauer splittings were mostly 1.6 to 3 times too large."}, "notes": ["The gradients are for atoms at rest. Vzz is the tensor's principal value of largest size. A coupling is the size of eQVzz/h, for the isotope's tabulated quadrupole moment Q (Stone, IAEA, INDC(NDS)-0833, 2021). A site's number counts its element's sites in the structure's order.", "The remaining notes are on the crystal's structure and ground state.", "A crystal with this formula and space group has been made, but this one began from another, predicted structure, and needn't have the same arrangement of atoms.", "r²SCAN puts the magnetic metals Cr, Fe and Co too low in energy beside many of their compounds, so one that has been made can seem unstable, most of all where that element is among its competing phases.", "A non-collinear magnetic order, of which none was calculated, may be lower.", "r²SCAN can give a metal moments that are too large, or that the real one lacks, and can choose the wrong order."], "caution": "Some of these results are doubtful; see the notes after them.", "values": {"sites": {"Zr": {"Vzz_1e21_V_per_m2": -3.1, "asymmetry": 0.03, "isotope": "91Zr", "quadrupole_coupling_size_MHz": 13.2, "highest_NQR_line_MHz": 3.96}, "Co": {"Vzz_1e21_V_per_m2": 4.06, "asymmetry": 0.98, "isotope": "59Co", "quadrupole_coupling_size_MHz": 41.2, "highest_NQR_line_MHz": 7.91}, "Ga1": {"Vzz_1e21_V_per_m2": 4.25, "asymmetry": 0.18, "Vzz_axis": "along c", "isotope": "69Ga", "quadrupole_coupling_size_MHz": 17.6, "highest_NQR_line_MHz": 8.83}, "Ga2": {"Vzz_1e21_V_per_m2": 5.0, "asymmetry": 0.1, "Vzz_axis": "along c", "isotope": "69Ga", "quadrupole_coupling_size_MHz": 20.7, "highest_NQR_line_MHz": 10.4}}}, "structure": {"cell": {"a": 6.941, "c": 3.439}, "sites": [["Zr", "3f", 0.401, 0, 0], ["Co", "3g", 0.7392, 0, 0.5], ["Ga", "1a", 0, 0, 0], ["Ga", "2d", "1/3", "2/3", 0.5]], "relaxed_in": "r²SCAN", "starting_structure": "a calculated one from the Open Quantum Materials Database"}, "ground_state": {"method": "r²SCAN", "program": "dft", "energy_above_hull_meV_per_atom": 30, "magnetic_order": "antiferromagnetic"}, "notes_on_the_results": {"notes": ["By Löwdin's projections, Ga1's p orbital along the axis of Vzz holds 0.85 electrons, and the two across it 0.99 each on average; Ga2's p orbital along the axis of Vzz holds 0.81 electrons, and the two across it 0.97 each on average. These counts move charge from anions to cations, so they compare only between sites with like neighbours, and to about 0.03 electron. In our tests an imbalance of under 0.2 electron followed the gradient poorly.", "At Zr and Co, a coarser mesh of k-points may change the gradient by up to a quarter, or by 0.04 × 10²¹ V/m² where it is small.", "The gradients are those of the magnetic state, whose order, uneven filling of the orbitals or slight distortion can give a site a gradient or an asymmetry that the structure's symmetry forbids. Where it makes a site's atoms differ, the largest is given. Vzz runs from −3.10 to −1.87 at Zr and from +3.62 to +4.06 at Co. An NQR line leaves out the hyperfine field of that order, which would split it.", "Where the asymmetry is near 1, Vzz's sign and axis say little.", "The remaining notes are on the crystal's structure and ground state.", "Another structure of this formula, one from the Materials Project in space group P-62m too but with its atoms arranged differently, lies 25 meV per atom below the crystal.", "In its magnetic order, a distortion shifts atoms by up to 0.02 Å, which is averaged out in the structure that is given."]}, "run_times": {"this_property": ["r²SCAN single point with electric field gradients, 2 runs (18 atoms, spin-polarised): 89 s (300 k-points) and 2.3 min (672 k-points) on 16 vCPUs (AMD EPYC).", "r²SCAN single point (18 atoms, 448 k-points, spin-polarised): 2.0 min on 16 vCPUs (AMD EPYC).", "Together these used 93 vCPU-minutes."]}}